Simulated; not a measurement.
{"material": "amorphous P₀.₆Ga₀.₄O₂.₁ on 4H-SiC", "family": "amorphous insulators on GaN and silicon carbide", "design": {"channel": "4H-SiC", "host": "P", "guest": "Ga", "share": 0.4, "nitrogen": 0}, "what": "one cell of amorphous P₀.₆Ga₀.₄O₂.₁", "formula": "Ga15O80P23", "method": "Quenched from the melt with the learned potential PET-MAD, which also gave the vibrations, and relaxed with its cell in r²SCAN (our DFT code). The gap with vibrations is from one snapshot, so its difference from the gap at rest is noisy. A gap is at Γ. It passes over one filled level for every 20 anions, and up to as many empty ones that are spread over fewer than ten atoms. The optical permittivity is from r²SCAN in VASP.", "check_against_measurements": {"summary": "Barriers for holes were compared with 18 photoemission values from three groups, mostly of simple oxides on GaN. A change of insulator within one group's values was 0.63 eV off, against 1.03 eV for predicting no change, but among the metal oxides alone it was hardly better than predicting no change. Barriers for electrons failed the same check (1.6 eV off, no better than no change), and oxynitrides, the interface's own dipole and the other properties are unchecked.", "properties": {"barrier for holes": {"bar": "missed, with an error in a change of 0.63 eV, where 0.5 was allowed and predicting no change gives 1.03", "least_change_taken_as_resolved": "0.65 eV"}}, "failed": {"barrier for electrons": "an error in a change of 1.63 eV, against a bar of 0.50 and 1.60 for predicting no change"}}, "known_limit": "Against 12 measured cases on GaN and SiC, ten of this method's conduction edges were within about 0.8 eV, as often high as low. MgO's was about 3 eV too low, and that of an oxide of Al and Ti 1.5 eV too high. So a change in the barrier for electrons between insulators was no better than predicting none.", "caveats": ["By our own rule, a cell is partly crystallised if its cations' strongest Bragg peak is over half a perfect crystal's. Glassy ones have 0.15 to 0.4 of it, and some lie between.", "The hybrid's gaps of these glasses can miss those of real films by about 2 eV either way. Silica's is 9.9 eV against a measured 8.9 (Afanas'ev and Stesmans, 2000), and MgO's barriers on GaN are 2.3 eV for holes and 0.1 for electrons, against a measured 1.2 and 2.8 (Supardan and colleagues, 2019)."], "quench_ps": 14.7, "partly_crystallised": false, "density_g_cm3": 3.001, "optical_permittivity_zz": 2.366, "gap_ev": {"r2scan": 4.731, "hse06": 5.971, "dielectric_dependent_pbe0": 8.623, "dielectric_dependent_pbe0_with_vibrations": 8.277}, "cations": {"Ga": {"anions_around": 4.333, "median_bond_angstrom": 1.854}, "P": {"anions_around": 4.0, "median_bond_angstrom": 1.527}}, "largest_force_left_ev_angstrom": 0.043, "structure_from_learned_potential": {"lattice_angstrom": [[11.961, 0.0, 0.0], [0.0, 11.961, 0.0], [0.0, 0.0, 11.961]], "sites_fractional": [["O", 0.9474, 0.0635, 0.2255], ["O", 0.2997, 0.2805, 0.3805], ["O", 0.6873, 0.1288, 0.1979], ["O", 0.2554, 0.8252, 0.1257], ["O", 0.5193, 0.4945, 0.022], ["O", 0.3374, 0.1494, 0.7955], ["O", 0.1472, 0.0404, 0.8918], ["P", 0.0421, 0.022, 0.5957], ["O", 0.734, 0.6643, 0.206], ["O", 0.7162, 0.3379, 0.3043], ["O", 0.8034, 0.6139, 0.4439], ["O", 0.517, 0.1643, 0.2979], ["O", 0.5667, 0.2896, 0.0624], ["O", 0.4874, 0.8627, 0.9043], ["P", 0.3469, 0.2627, 0.7403], ["O", 0.3047, 0.2662, 0.6209], ["P", 0.0356, 0.5031, 0.9482], ["P", 0.3838, 0.8018, 0.8622], ["O", 0.1467, 0.4042, 0.4538], ["O", 0.3178, 0.9892, 0.628], ["O", 0.0852, 0.8593, 0.3074], ["P", 0.4821, 0.3824, 0.0884], ["O", 0.6817, 0.8461, 0.1094], ["Ga", 0.5559, 0.9117, 0.0397], ["P", 0.7411, 0.9957, 0.8705], ["O", 0.7603, 0.1116, 0.8155], ["P", 0.3518, 0.7483, 0.094], ["O", 0.9149, 0.763, 0.8091], ["O", 0.4522, 0.0983, 0.5099], ["Ga", 0.9359, 0.1007, 0.3727], ["Ga", 0.5398, 0.632, 0.7314], ["P", 0.058, 0.737, 0.3344], ["O", 0.7972, 0.0547, 0.4166], ["O", 0.2941, 0.8815, 0.8234], ["O", 0.8104, 0.4909, 0.7265], ["O", 0.9798, 0.5185, 0.5119], ["Ga", 0.1196, 0.7507, 0.5747], ["O", 0.6924, 0.9083, 0.5211], ["O", 0.6451, 0.0087, 0.9531], ["O", 0.2519, 0.8016, 0.5107], ["P", 0.0244, 0.0252, 0.1322], ["O", 0.9959, 0.9099, 0.0907], ["Ga", 0.3031, 0.6204, 0.3], ["O", 0.9249, 0.0529, 0.6421], ["O", 0.096, 0.4195, 0.6586], ["Ga", 0.8196, 0.7116, 0.3249], ["O", 0.6187, 0.978, 0.3375], ["O", 0.1476, 0.0372, 0.1683], ["O", 0.1106, 0.7181, 0.7253], ["P", 0.5352, 0.3755, 0.642], ["P", 0.1112, 0.4817, 0.5553], ["Ga", 0.8889, 0.1559, 0.7476], ["Ga", 0.2451, 0.3578, 0.9544], ["O", 0.4975, 0.4001, 0.2137], ["O", 0.4798, 0.294, 0.7309], ["O", 0.3356, 0.7268, 0.9637], ["O", 0.3099, 0.9281, 0.3482], ["P", 0.585, 0.0676, 0.2434], ["O", 0.045, 0.0682, 0.4725], ["O", 0.02, 0.7314, 0.4563], ["P", 0.0303, 0.7129, 0.8227], ["P", 0.8664, 0.5057, 0.4594], ["O", 0.0083, 0.1133, 0.0346], ["O", 0.8377, 0.7296, 0.0328], ["O", 0.003, 0.189, 0.8434], ["O", 0.9067, 0.2523, 0.3561], ["P", 0.0842, 0.1441, 0.929], ["Ga", 0.6381, 0.8664, 0.6603], ["O", 0.7913, 0.8587, 0.3446], ["O", 0.1763, 0.3865, 0.2443], ["O", 0.9575, 0.6974, 0.2647], ["O", 0.3203, 0.4875, 0.3678], ["O", 0.6128, 0.5577, 0.8497], ["P", 0.2357, 0.3897, 0.3513], ["O", 0.6607, 0.3497, 0.6658], ["Ga", 0.3889, 0.2367, 0.4922], ["O", 0.0581, 0.8971, 0.5991], ["P", 0.8423, 0.3366, 0.2889], ["O", 0.4648, 0.7989, 0.1143], ["O", 0.3883, 0.732, 0.3677], ["P", 0.4329, 0.9928, 0.5799], ["O", 0.0186, 0.5798, 0.8443], ["O", 0.5035, 0.4957, 0.6613], ["O", 0.8739, 0.3402, 0.1656], ["O", 0.1601, 0.4828, 0.9629], ["O", 0.9627, 0.3971, 0.9307], ["P", 0.6301, 0.5434, 0.9722], ["O", 0.8823, 0.4548, 0.339], ["O", 0.1625, 0.2336, 0.9738], ["Ga", 0.9314, 0.8366, 0.964], ["O", 0.8543, 0.2848, 0.6701], ["P", 0.7282, 0.9489, 0.4089], ["O", 0.5249, 0.9739, 0.6644], ["O", 0.7184, 0.9059, 0.7818], ["O", 0.3406, 0.6338, 0.1507], ["O", 0.9798, 0.5525, 0.0545], ["O", 0.1563, 0.6612, 0.3071], ["O", 0.8513, 0.9635, 0.9288], ["O", 0.7278, 0.4724, 0.0088], ["P", 0.7294, 0.7311, 0.0966], ["Ga", 0.2076, 0.9158, 0.2364], ["P", 0.3418, 0.8335, 0.4295], ["Ga", 0.604, 0.2729, 0.2205], ["O", 0.3639, 0.3632, 0.0496], ["Ga", 0.2426, 0.0222, 0.7636], ["O", 0.443, 0.8869, 0.4965], ["O", 0.1304, 0.0811, 0.6671], ["O", 0.1701, 0.5926, 0.5482], ["O", 0.507, 0.3353, 0.5252], ["O", 0.4134, 0.7118, 0.7757], ["O", 0.0729, 0.7653, 0.9322], ["O", 0.6172, 0.7207, 0.645], ["Ga", 0.8714, 0.4392, 0.051], ["O", 0.638, 0.6629, 0.0244], ["O", 0.7935, 0.4205, 0.525], ["P", 0.7886, 0.3917, 0.6602], ["O", 0.3007, 0.3568, 0.8115], ["O", 0.5145, 0.008, 0.1568]]}, "structure_after_r2scan": {"lattice_angstrom": [[12.097, 0.125, -0.202], [0.125, 11.846, 0.081], [-0.202, 0.081, 11.736]], "sites_fractional": [["O", 0.9487, 0.0684, 0.2226], ["O", 0.2795, 0.2669, 0.3767], ["O", 0.6819, 0.1336, 0.1994], ["O", 0.2669, 0.8294, 0.1229], ["O", 0.5318, 0.5196, 0.0556], ["O", 0.3423, 0.1505, 0.8027], ["O", 0.1585, 0.0484, 0.9016], ["P", 0.041, 0.0162, 0.5984], ["O", 0.7426, 0.6601, 0.19], ["O", 0.7142, 0.3501, 0.2935], ["O", 0.8086, 0.62, 0.4411], ["O", 0.5124, 0.1646, 0.2954], ["O", 0.5538, 0.3059, 0.064], ["O", 0.4903, 0.8565, 0.8984], ["P", 0.3505, 0.2617, 0.7392], ["O", 0.3039, 0.2591, 0.6179], ["P", 0.0258, 0.508, 0.9392], ["P", 0.3854, 0.7958, 0.8613], ["O", 0.1364, 0.3947, 0.4613], ["O", 0.3268, 0.9891, 0.6369], ["O", 0.0886, 0.858, 0.3073], ["P", 0.4759, 0.4029, 0.097], ["O", 0.6862, 0.8477, 0.0986], ["Ga", 0.5571, 0.9136, 0.0332], ["P", 0.7411, 0.0042, 0.8721], ["O", 0.7608, 0.1203, 0.8136], ["P", 0.3617, 0.7471, 0.0984], ["O", 0.9331, 0.7962, 0.8029], ["O", 0.4469, 0.0873, 0.5007], ["Ga", 0.9306, 0.0981, 0.3725], ["Ga", 0.5348, 0.6243, 0.7292], ["P", 0.0607, 0.7342, 0.3295], ["O", 0.7965, 0.0489, 0.4184], ["O", 0.2917, 0.8778, 0.8301], ["O", 0.7838, 0.4867, 0.7317], ["O", 0.9738, 0.5092, 0.5275], ["Ga", 0.1207, 0.744, 0.5775], ["O", 0.6971, 0.8949, 0.5192], ["O", 0.6396, 0.0163, 0.9445], ["O", 0.2537, 0.7947, 0.5236], ["P", 0.0328, 0.0358, 0.1352], ["O", 0.014, 0.9207, 0.0862], ["Ga", 0.3029, 0.6106, 0.3059], ["O", 0.9277, 0.0496, 0.6475], ["O", 0.1008, 0.4096, 0.6724], ["Ga", 0.8248, 0.7104, 0.3139], ["O", 0.6179, 0.9766, 0.336], ["O", 0.1524, 0.0447, 0.1827], ["O", 0.12, 0.7169, 0.7331], ["P", 0.5309, 0.3689, 0.6305], ["P", 0.1078, 0.4721, 0.5655], ["Ga", 0.8901, 0.1573, 0.7483], ["Ga", 0.2456, 0.3732, 0.9445], ["O", 0.4848, 0.4024, 0.2265], ["O", 0.4808, 0.2906, 0.7259], ["O", 0.3463, 0.7193, 0.9662], ["O", 0.3119, 0.9139, 0.354], ["P", 0.5822, 0.0696, 0.2406], ["O", 0.0418, 0.069, 0.4752], ["O", 0.0243, 0.7225, 0.4522], ["P", 0.0363, 0.7228, 0.8257], ["P", 0.8649, 0.5066, 0.4618], ["O", 0.0195, 0.1292, 0.0381], ["O", 0.8486, 0.7395, 0.0262], ["O", 0.0094, 0.193, 0.839], ["O", 0.8946, 0.2504, 0.3633], ["P", 0.0931, 0.1542, 0.9303], ["Ga", 0.6457, 0.8627, 0.6643], ["O", 0.7909, 0.857, 0.3366], ["O", 0.1524, 0.3871, 0.2467], ["O", 0.9607, 0.6996, 0.255], ["O", 0.3062, 0.4738, 0.3733], ["O", 0.5844, 0.5342, 0.8544], ["P", 0.2179, 0.3818, 0.3537], ["O", 0.6561, 0.3364, 0.6496], ["Ga", 0.3805, 0.2268, 0.4854], ["O", 0.0524, 0.8897, 0.5942], ["P", 0.8392, 0.339, 0.2876], ["O", 0.4743, 0.7958, 0.1171], ["O", 0.3875, 0.7138, 0.3865], ["P", 0.4364, 0.9872, 0.5831], ["O", 0.9966, 0.5931, 0.8389], ["O", 0.5048, 0.4924, 0.6454], ["O", 0.8774, 0.338, 0.1657], ["O", 0.1508, 0.4931, 0.9453], ["O", 0.9569, 0.4008, 0.9185], ["P", 0.6288, 0.5426, 0.9741], ["O", 0.8828, 0.4555, 0.3405], ["O", 0.1684, 0.2476, 0.9711], ["Ga", 0.9397, 0.8494, 0.9638], ["O", 0.8542, 0.2886, 0.6679], ["P", 0.7292, 0.943, 0.4073], ["O", 0.5354, 0.975, 0.6644], ["O", 0.7289, 0.9106, 0.7837], ["O", 0.3487, 0.6336, 0.1597], ["O", 0.9775, 0.5487, 0.0525], ["O", 0.159, 0.6594, 0.3005], ["O", 0.8479, 0.9757, 0.9428], ["O", 0.7269, 0.4672, 0.0072], ["P", 0.739, 0.7341, 0.0814], ["Ga", 0.2099, 0.9109, 0.2367], ["P", 0.3424, 0.8204, 0.4415], ["Ga", 0.5973, 0.2775, 0.2232], ["O", 0.3609, 0.4036, 0.0437], ["Ga", 0.2487, 0.0227, 0.7708], ["O", 0.4437, 0.873, 0.5098], ["O", 0.1325, 0.0693, 0.6709], ["O", 0.166, 0.5825, 0.556], ["O", 0.4954, 0.3273, 0.5139], ["O", 0.4091, 0.708, 0.7702], ["O", 0.0782, 0.7592, 0.9432], ["O", 0.6233, 0.7158, 0.6611], ["Ga", 0.8722, 0.4351, 0.0453], ["O", 0.6566, 0.6692, 0.9947], ["O", 0.7846, 0.4273, 0.5228], ["P", 0.7771, 0.3896, 0.6579], ["O", 0.3084, 0.3616, 0.806], ["O", 0.5148, 0.0111, 0.1489]]}, "run_times": ["r²SCAN and HSE06 on the channel's crystal in our DFT code (8 atoms): 8 s on 16 vCPUs (Intel Xeon).", "melt, quench and vibrations of the glass with PET-MAD, 6 runs (118 atoms): 2,053 to 2,282 s each on 4 vCPUs (AMD EPYC).", "r²SCAN relaxation of the glass in our DFT code, 6 runs (118 atoms): 238 to 796 s each on 16 vCPUs (AMD EPYC, Intel Xeon).", "levels of the glass in our DFT code, once with HSE06 and twice with dielectric-dependent PBE0, 6 runs (118 atoms): 282 to 841 s each on 16 vCPUs (AMD EPYC, Intel Xeon).", "melt and quench of the insulator on the channel with PET-MAD, 10 runs (285 atoms): 935 to 1,961 s each on 16 vCPUs (AMD EPYC).", "r²SCAN relaxation of the stack in our DFT code, 10 runs (381 atoms): 214 to 496 s each on 16 vCPUs (AMD EPYC, Intel Xeon)."]}